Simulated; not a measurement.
{"formula": "BaHo2O4", "space_group": "Pnma", "property": "band gap", "method": {"name": "HSE06, without phonons or spin–orbit coupling", "program": "our DFT code"}, "notes": ["Real 4f levels can lie within the gap, and absorb light below it.", "The remaining notes are on the crystal's structure and ground state.", "Ho is calculated as trivalent, with its 4f electrons held in the core, so their moment and levels are left out. Its PAW file is pslibrary's, regenerated with an added f projector that was set by agreement with VASP."], "caution": "The crystal's structure or ground state is in some doubt; see the notes after the results.", "values": {"band_gap_eV": 4.77, "gap_type": "direct", "valence_top_at": "Γ", "conduction_bottom_at": "Γ", "least_direct_gap_eV": 4.77}, "structure": {"cell": {"a": 10.371, "b": 3.432, "c": 12.053}, "sites": [["Ba", "4c", 0.2469, 0.25, 0.1492], ["Ho", "4c", 0.0736, 0.25, 0.3891], ["Ho", "4c", 0.0779, 0.25, 0.8913], ["O", "4c", 0.0701, 0.25, 0.5742], ["O", "4c", 0.2905, 0.25, 0.8423], ["O", "4c", 0.385, 0.25, 0.518], ["O", "4c", 0.4813, 0.25, 0.2828]], "relaxed_in": "r²SCAN", "starting_structure": "a calculated one from the Materials Project"}, "ground_state": {"method": "r²SCAN", "program": "our DFT code", "energy_above_hull_meV_per_atom": 0, "band_gap_eV": 3.81, "magnetic_order_without_4f_moments": "none"}, "notes_on_the_results": {"notes": ["The remaining notes are on the crystal's structure and ground state.", "Learned potentials relaxed some other structures of this formula and put them higher, and DFT didn't calculate them, so one may still be lower."], "on_the_method": {"known_error": "In our tests on crystals other than halides to which it gave 4 to 6 eV, HSE06 missed 14 measured band gaps by 0.4 eV on average, nearly always too narrow, and 28 edges of absorption by as much, either way."}}, "run_times": {"this_property": ["Our DFT code, HSE06 single point with band energies (28 atoms, 12 k-points, bands at 4 k-points): 3.9 min on 16 vCPUs (AMD EPYC)."]}}